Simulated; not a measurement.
{"material": "amorphous Al₇₆Hf₂₄ oxide", "nominal_atomic_percent": {"Al": 29.01, "Hf": 9.16, "O": 61.83}, "how_its_cells_were_made": "The learned potential PET-MAD-S 1.6 cooled 6 melts of about 99 atoms (starting temperature 3800 to 4300 K) at 84 to 94 K/ps, with its pressure corrected to DFT's, to 45% of their starting temperature, and then to 300 K in a few ps. VASP, in r²SCAN+rVV10 without spin, then relaxed each glass's atoms and volume at 0 K. Springs kept the hot anions from pairing. So fast a quench leaves more disorder than a real glass has, and the composition may really crystallise or unmix.", "cell": "Number 2 of 6. One cell's values scatter about the glass's.", "atoms_in_the_cell": {"Al": 30, "Hf": 9, "O": 63}, "structure": {"method": "A learned potential's quench, last relaxed in r²SCAN+rVV10 by our DFT code.", "cubic_cell_side_angstrom": 10.428, "positions_angstrom": {"Al": [[1.91, 10.36, 5.47], [7.38, 6.88, 0.57], [1.82, 1.87, 7.18], [8.17, 1.53, 10.06], [9.55, 3.85, 3.75], [2.97, 7.23, 1.65], [4.24, 8.15, 6.75], [10.0, 5.42, 6.41], [5.84, 6.41, 2.81], [8.98, 4.79, 9.31], [9.43, 0.87, 2.03], [4.96, 8.42, 10.05], [7.17, 2.51, 3.24], [9.28, 8.45, 6.28], [7.76, 8.87, 3.34], [4.03, 1.88, 3.92], [8.26, 6.35, 4.52], [5.26, 4.14, 1.72], [1.85, 4.51, 4.46], [6.85, 6.68, 7.81], [1.14, 5.62, 9.22], [6.22, 4.67, 4.82], [0.51, 2.49, 10.02], [0.52, 9.19, 2.96], [0.46, 6.06, 2.6], [1.88, 4.08, 1.28], [9.93, 7.56, 0.32], [1.88, 7.28, 5.37], [7.67, 9.13, 9.06], [4.12, 5.36, 9.99]], "Hf": [[5.65, 0.82, 0.81], [9.46, 0.99, 7.13], [1.61, 8.91, 8.42], [4.3, 9.23, 3.4], [2.43, 0.44, 1.11], [4.51, 0.39, 8.27], [3.88, 4.75, 7.16], [6.67, 3.26, 8.07], [6.54, 0.53, 5.78]], "O": [[3.93, 7.03, 0.16], [6.16, 5.57, 1.15], [4.12, 0.96, 2.36], [2.58, 0.2, 7.26], [1.76, 5.96, 1.27], [6.04, 9.87, 9.44], [9.17, 9.78, 2.91], [0.8, 0.44, 2.35], [2.45, 8.9, 2.2], [1.87, 2.35, 0.74], [3.4, 0.38, 4.64], [4.95, 9.32, 1.21], [3.7, 4.29, 0.95], [8.3, 5.64, 6.11], [3.08, 2.97, 7.27], [0.8, 4.15, 2.76], [8.0, 8.06, 7.61], [8.59, 8.03, 4.66], [2.46, 7.79, 7.01], [6.52, 6.38, 4.44], [6.4, 7.4, 9.55], [8.6, 3.08, 9.2], [8.5, 8.47, 0.03], [7.67, 3.91, 4.17], [5.19, 4.68, 3.36], [0.74, 7.34, 9.51], [6.16, 2.68, 1.81], [8.94, 2.23, 3.08], [0.61, 4.25, 10.27], [0.05, 7.73, 1.98], [5.36, 9.59, 6.69], [1.52, 9.98, 10.07], [10.27, 5.15, 8.11], [2.54, 5.45, 5.87], [8.4, 10.15, 5.95], [3.84, 8.86, 8.7], [8.49, 0.29, 8.79], [7.91, 2.14, 6.64], [2.98, 3.21, 4.11], [5.66, 4.14, 6.35], [0.13, 7.05, 6.08], [6.26, 9.67, 3.94], [7.48, 5.18, 8.47], [5.18, 6.7, 7.17], [6.43, 1.98, 9.65], [1.67, 6.33, 3.84], [4.34, 7.25, 2.76], [0.55, 1.95, 8.37], [7.64, 0.66, 1.2], [0.16, 4.18, 5.23], [5.86, 1.86, 4.32], [1.13, 9.01, 4.65], [2.78, 5.42, 8.82], [9.75, 1.62, 0.46], [5.53, 1.65, 7.16], [9.3, 5.61, 3.29], [0.03, 9.47, 7.31], [8.95, 6.0, 0.22], [0.78, 1.28, 5.85], [7.16, 7.59, 2.22], [3.92, 1.01, 10.08], [3.68, 8.19, 5.02], [5.07, 4.36, 8.91]]}}, "density": {"method": "The volume that VASP's r²SCAN+rVV10 gave after the learned potential's quench.", "known_error": "It was 4% from the measured density (root mean square) in 45 oxide glasses and dense films.", "g_per_cm3": 5.01}, "thermal_conductivity": {"method": "Calculated by the harmonic theory of Allen and Feldman, in r²SCAN+rVV10 without spin, by our plane-wave PAW DFT code. That relaxed the cell's atoms again at its volume, to 0.003 eV/Å, and found its force constants by perturbation theory, at 500 eV and Γ. They were interpolated to 4×4×4 wavevectors, with the long-ranged forces of the Born charges. A mode's diffusivity sums its couplings to the others by the heat flux, and we gave that sum's delta function a Gaussian's standard deviation of 1.4 meV, which is four spacings of the lower half of the modes. The modes have Bose–Einstein statistics, and the structure is frozen at every temperature. Anharmonicity, the long free paths of sound waves, any electrons' heat and a film's interfaces are left out.", "known_error": "It usually reads low, and it failed its check on films. For about 55 bulk oxide glasses at room temperature, it gave a median 0.8 of the measured value, and 0.65 to 1.1 for eight in ten. About a quarter of those were measured as diffusivities, which we multiplied by our own heat capacities. For 19 oxide and nitride films the median was 0.8 too, but that range was 0.5 to 1.6, and it predicted the changes between one laboratory's films no better than assuming none. In–Zn and In–Ga–Zn oxides read 0.45 to 0.75, and no oxide of Hf or Zr could be checked. Other temperatures are nearly unchecked, and the cold values can be much lower still, as Si₃N₄'s was at 100 K.", "cautions": ["Some of these results are doubtful; see the notes after them."], "at_300_k_w_per_m_k": 1.15, "along_x_y_and_z_at_300_k_w_per_m_k": [1.21, 1.13, 1.1], "by_temperature_w_per_m_k": {"100 K": 0.449, "150 K": 0.698, "200 K": 0.893, "250 K": 1.04, "300 K": 1.15, "400 K": 1.29, "500 K": 1.37, "600 K": 1.42}, "notes_on_the_results": {"cautions": ["In this cell, some interpolated modes away from Γ are imaginary, and are left out."]}}, "dielectric_response": {"method": "Perturbation theory in r²SCAN+rVV10 by our DFT code, on a shifted 2×2×2 mesh, with the ions' part from the harmonic modes at Γ. One soft mode can dominate that part in a cell.", "known_error": "These weren't themselves checked against measurements. In 356 oxide cells both constants were a median 2% above those of a method in VASP, whose static constant erred by about 25% against measured oxides. That one was 1.6 to 1.8 times too high for five of nine films with much La or Zr, and only 0.4 to 0.6 of the four highest measured constants, those of Nb₂O₅, SrTa₂O₆, LaLuO₃ and a bismuth borate.", "electronic_dielectric_constant": 3.23, "static_dielectric_constant": 14.1, "mean_born_charges_e": {"Al": 2.86, "Hf": 4.63, "O": -2.02}}, "run_times": ["r²SCAN+rVV10 relaxation, perturbation theory with a field and Allen–Feldman sums in our DFT code (102 atoms): 477 s on 16 vCPUs (AMD EPYC)."]}